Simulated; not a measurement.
{"property": "adsorption energy", "adsorbate": "AlCl3", "adsorbate_name": "aluminium trichloride", "adsorbate_formula": "AlCl3", "surface": "bare C54-TiSi₂(001)", "series": ["Adsorption of the methylaluminium chlorides on bare C54-TiSi₂(001), changing the number of Cl", "Adsorption of compounds of Al on bare C54-TiSi₂(001), changing the ligands", "Adsorption of the compounds MCl3 on bare C54-TiSi₂(001), changing the central atom M", "Adsorption of AlCl3 on bare silicides and aluminides, changing the compound"], "definition": "The energy of the slab with one adsorbate, less those of the relaxed clean slab and the free adsorbate, so that a negative one means binding. It has no zero-point, thermal or spin–orbit term.", "method": "Plane-wave PAW DFT, with a dipole correction and Gaussian smearing of 0.2 eV, extrapolated to none. r²SCAN+rVV10 relaxed the slabs at a cutoff of 570 eV with a shifted 2×2 mesh, and their energies are single points with a Γ-centred 3×3 mesh. rev-vdW-DF2, vdW-DF2 and optB88-vdW each relaxed the lowest structure and its references again, with no search of its own (so a looser form may be lower in it) and with the slab scaled to its own lattice, at 510 eV (570 for vdW-DF2 and optB88-vdW). The free adsorbate is in a box, at Γ with 0.01 eV of smearing. The DFT code's cutoffs are the middle of a smooth edge, and its single points have its search for lower electronic states. The slab's runs have no spin.", "slab": "The slab was cut from the bulk crystal, with 4 atomic layers. The lowest 2 are held at the bulk's places. Its cell has 32 Ti and 64 Si, and one adsorbate on one side, which is 0.64 per nm².", "search": "The learned potential PET-MAD with D3 and another learned potential proposed poses from 208 starts and 48 further moves. DFT took a few steps in 9 trials, and went on to relax 3. The search was for the whole molecule, and didn't look for its reactions, whose products may lie much lower. Starts were put in contact, so a barrier may lie between the gas and a structure here.", "known_errors": "This sort of face wasn't checked against measurements. On others r²SCAN+rVV10 mostly bound small adsorbates too strongly, with mean errors of 23% for atoms, radicals and CO on bare metals, 31% for other molecules there and 41% on bare conducting compounds. Against the RPA on its own structures, on Cu, Ru, Mo and TiN, r²SCAN+rVV10 bound molecules more strongly by 0.42 eV on average (44%, in 38 cases), and atoms and radicals by 0.45 eV (12%, in 17). rev-vdW-DF2 did so by 21% and 13%. In 70 random cases, two searches that were at least as thorough as this one differed by over 0.05 eV in five (by up to 1.2 eV, or about 50%), and in a sixth only one of them found a minimum with the molecule whole. So a lower structure is missed in a few per cent or more. In 25 cases, 1.3 to 2 times the area moved the energy by 0.02 eV on average (1%), and 0.19 at most. On ten metallic faces two more held layers moved CO's and O's energies by 0.06 eV on average (2%), and by 0.13 at most.", "notes": ["This four-layer slab takes a slight (2×1) distortion, which is calculated and not a measured one.", "The energies count from a single molecule, but its vapour can be largely dimers or larger clusters, from which it would bind less strongly.", "The energies here count from a higher, metastable form."], "adsorption_energy_eV": {"r²SCAN+rVV10": -3.02, "rev-vdW-DF2": -2.84, "vdW-DF2": null, "optB88-vdW": -2.94}, "why_null": {"vdW-DF2": "The slab doesn't keep its form in that functional, where atoms of the clean one moved by up to 1.0 Å."}, "agreement": "The 3 functionals agree on the sign. They span 0.18 eV, or 6% of r²SCAN+rVV10's value.", "the_same_from_half_of_Al2Cl6_eV": {"r²SCAN+rVV10": -2.3, "rev-vdW-DF2": -2.21, "vdW-DF2": null, "optB88-vdW": -2.3}, "lower_product_from_another_start": {"about": "So in r²SCAN+rVV10 the whole adsorbate is at best metastable. The barrier to this wasn't calculated and may be high, and other products may lie lower.", "binding": "3 of its Cl are each bonded to 1 Ti of the surface; its Al is bonded to 2 Si and 2 Ti of the surface. It has gone into one of the slab's bonds. Within the slab 2 Si–Si and 2 Si–Ti bonds opened and 1 Si–Ti and 1 Si–Si bonds formed.", "energy_from_the_same_zero_eV": {"r²SCAN+rVV10": -3.14, "rev-vdW-DF2": -2.97, "vdW-DF2": null, "optB88-vdW": -3.11}, "why_null": {"vdW-DF2": "The slab doesn't keep its form in that functional, where atoms of the clean one moved by up to 1.0 Å."}}, "in_r²SCAN+rVV10": {"geometry": {"about": "A bond here is a distance within 0.4 Å of the sum of two covalent radii, or 0.3 Å with H.", "binding": "3 of its Cl are each bonded to 1 Ti of the surface; its Al is bonded to 2 Si and 2 Ti of the surface. Within the slab 2 Si–Si and 2 Si–Ti bonds opened and 1 Si–Ti and 1 Si–Si bonds formed.", "bonds_to_the_surface": {"adsorbate Cl (which had bonds to 1 Al) to surface Ti": {"ang": [2.47, 2.52, 2.56], "bond_index_ICOBI": [0.4, 0.38, 0.34]}, "adsorbate Al (which had bonds to 3 Cl) to surface Ti": {"ang": [2.88, 3.03], "bond_index_ICOBI": [0.18, 0.12]}, "adsorbate Al (which had bonds to 3 Cl) to surface Si": {"ang": [2.56, 2.69], "bond_index_ICOBI": [0.44, 0.45]}}, "height_of_its_lowest_Al_over_the_outermost_Si_and_Ti_ang": 1.35, "its_most_changed_bonds_free_and_adsorbed_ang": {"Al–Cl": [[2.066, 2.331], [2.066, 2.312], [2.066, 2.294]]}, "angles_free_and_adsorbed_deg": {"at its bonded Al": [[120.0, 120.0, 120.0], [94.4, 100.6, 100.6]]}, "largest_move_in_the_slab_but_for_H_ang": {"Si": 1.6}, "shortest_distance_to_its_periodic_images_ang": 9.33}, "parts_of_the_energy_eV": {"straining_the_slab": 0.66, "straining_the_adsorbate": 2.74, "joining_the_two_in_those_shapes": -6.42}, "rVV10's_term_within_the_whole_eV": -0.45, "bader_charges_e": {"net_on_the_adsorbate's_atoms": -0.3, "at_its_closest_bonds_before_and_after": {"adsorbate Cl (which had bonds to 1 Al)": [-0.81, -0.8], "surface Ti": [1.23, 1.29], "adsorbate Al (which had bonds to 3 Cl)": [2.44, 2.1], "surface Si": [-0.58, -0.97]}}, "dipole_of_the_free_adsorbate_debye": 0.0, "work_function_clean_and_covered_eV": [3.84, 4.37], "d_band_centre_of_the_clean_site_from_the_fermi_level_eV": {"Ti": 0.97}, "vibrations": {"about": "Harmonic and unscaled. The slab is fixed but for atoms bonded to the adsorbate (unless 6.5 or more times as heavy as their partner), so some modes are partly the slab's. The zero-point change is with all of it fixed. The adsorbed list has only modes with over 12% of their kinetic energy on the adsorbate. Modes against the surface are rough, and those under 100 cm⁻¹ aren't listed.", "free_per_cm": [626, 624, 385, 200, 146, 145], "adsorbed_per_cm": [377, 349, 336, 334, 315, 306, 266, 249, 232, 226, 224, 209, 206, 190, 185, 180, 171, 160, 155, 144, 132, 131, 118], "change_of_zero_point_energy_on_adsorption_eV": 0.01}, "other_relaxed_structures": [{"binding": "Its Al is bonded to 1 Si of the surface; 3 of its Cl are each bonded to 1 Ti of the surface.", "closest_bonds": ["adsorbate Al (which had bonds to 3 Cl) to surface Si, 2.33 Å", "adsorbate Cl (which had bonds to 1 Al) to surface Ti, 2.69 Å"], "energy_from_the_same_zero_eV": -2.89}], "structure": {"about": "In Å, from the slab's nearest atom, with z along the outward normal.", "cell_ang": [[12.547, 0.0, 0.0], [-1.763, 12.492, 0.0], [0.0, 0.0, 27.0]], "adsorbate": ["Al 2.48 -0.71 1.28", "Cl 0.57 -0.07 2.41", "Cl 3.07 -2.57 2.48", "Cl 3.83 0.90 2.30"], "nearest_atoms_of_the_slab": ["Ti 0.00 0.00 0.00", "Ti 4.66 1.69 0.05", "Si 4.34 -0.81 -0.47", "Ti 3.73 -3.20 0.08", "Si 1.00 -2.39 -0.20", "Si 1.80 2.10 -0.19", "Si 6.08 -1.85 0.74", "Ti 2.48 0.74 -2.18", "Si 3.23 -1.89 -2.26", "Si -0.73 2.60 -0.13", "Si 5.25 0.36 -2.28"]}}, "as_the_other_functionals_relaxed_it": {"rev-vdW-DF2": {"lattice_longer_by_percent": 0.6, "bond_from_its_Cl_to_Ti_ang": 2.47}, "optB88-vdW": {"lattice_longer_by_percent": 1.0, "bond_from_its_Cl_to_Ti_ang": 2.48}}, "orbital_levels_from_the_vacuum_eV": {"about": "An empty level within 1.2 eV of the vacuum is left out.", "r²SCAN+rVV10": {"free_adsorbate": {"highest_filled": -8.32, "lowest_empty": -1.8}}}, "runs_below": "They are those on the slab with its adsorbate, and any that ran out of memory. The references' had like inputs, and are left out with their warnings. The first steps were stopped after six on purpose, which the DFT code can call a failure.", "run_times": ["relaxations with a learned potential, and not DFT (100 atoms): 29 s on one shared H100.", "search for poses with the learned potential PET-MAD-S 1.6.0 and D3 (100 atoms): 954 s on 16 vCPUs (AMD EPYC).", "r²SCAN+rVV10 first steps from several poses in the DFT code, 3 runs (100 atoms): 220 to 1,305 s each on 8 vCPUs (AMD EPYC, Intel Xeon).", "r²SCAN+rVV10 relaxation (100 atoms): 132 s on 8 vCPUs (AMD EPYC).", "r²SCAN+rVV10 forces at displaced structures, for vibrations, in the DFT code (100 atoms): 4,010 s on 8 vCPUs (AMD EPYC).", "r²SCAN+rVV10 single point, 3 runs (100 atoms): 235 to 561 s each on 16 vCPUs (AMD EPYC).", "rev-vdW-DF2 relaxation, 2 runs (100 atoms): 174 to 179 s each on 8 vCPUs (AMD EPYC).", "rev-vdW-DF2 single point, 2 runs (100 atoms): 76 to 78 s each on 16 vCPUs (AMD EPYC).", "vdW-DF2 relaxation, 2 runs (100 atoms): 281 to 377 s each on 8 vCPUs (AMD EPYC).", "vdW-DF2 single point, 2 runs (100 atoms): 85 to 88 s each on 16 vCPUs (AMD EPYC).", "optB88-vdW relaxation, 2 runs (100 atoms): 155 to 180 s each on 8 vCPUs (AMD EPYC).", "optB88-vdW single point, 2 runs (100 atoms): 81 to 202 s each on 16 vCPUs (AMD EPYC, Intel Xeon)."]}